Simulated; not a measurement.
{"formula": "PbH4Se", "space_group": "Cmcm", "property": "refractive index and optical absorption", "method": {"name": "r²SCAN with spin–orbit coupling, by independent particles, with the shift that would give HSE06's gap without the coupling, and without excitons, local fields or phonons", "program": "dft", "known_error": "In our tests it missed 15 measured gaps of compounds of Tl, Pb or Bi by 0.4 eV on average, mostly too low, and eight refractive indices were 4% too high."}, "notes": ["Each transition is smeared by 0.1 eV, which limits how well an onset is placed.", "Local fields would lower the index and the absorption most for light polarised perpendicular to its layers. In our tests on four layered semiconductors, that index less the one within the layers was 0.2 to 0.6 too high, so a large birefringence may be half the real one, and a small one many times too small or of the wrong sign.", "The remaining notes are on the crystal's structure and ground state.", "The gap in r²SCAN+rVV10 is typically 20 to 30% too narrow, by our tests.", "With spin–orbit coupling a gap in r²SCAN+rVV10 is usually too narrow, so it needn't be nearer the real one than the gap without."], "structure": {"cell": {"a": 6.153, "b": 15.952, "c": 4.177}, "sites": [["Pb", "4c", 0, 0.1833, 0.25], ["H", "8g", 0.204, 0.426, 0.25], ["H", "8g", 0.2132, 0.9602, 0.25], ["Se", "4c", 0, 0.6991, 0.25]], "relaxed_in": "r²SCAN+rVV10", "starting_structure": "a calculated one from the Alexandria database"}, "values": {"refractive_index_at_long_wavelengths": 2.56, "electronic_permittivity": 6.53, "refractive_index_at_589_nm": 3.24, "refractive_index_at_589_nm_by_polarisation": {"along a": 4.3, "along b": 2.32, "along c": 2.77}, "birefringence_at_long_wavelengths": 0.829, "birefringence_at_589_nm": 1.976, "abbe_number": null, "onset_of_direct_absorption_at_1_per_μm_eV": 2.28, "onset_above_band_gap_eV": 0.12, "onset_of_direct_absorption_at_10_per_μm_eV": 2.35, "direct_absorption_at_589_nm_per_μm": 0, "efficiency_of_an_ideal_solar_cell_0.5_μm_thick_by_direct_absorption_percent": 15.8}, "ground_state": {"method": "r²SCAN+rVV10", "program": "dft", "energy_above_hull_meV_per_atom": 65, "magnetic_order": "none"}, "notes_on_the_results": {"notes": ["Every transition is moved up by 0.29 eV, which without the coupling would make the least direct gap 2.90 eV, as in HSE06. The coupling narrows r²SCAN's least direct gap by 0.63 eV, to 1.99 eV, which the shift makes 2.28 eV. It narrows r²SCAN's band gap by 0.59 eV, and the same change turns the 2.75 eV in HSE06 into 2.16 eV.", "Some polarisation reaches 1 per μm at 2.28 eV, and at 2.51 eV all of them do, a spread of 0.23 eV. By axis, it is first reached at 2.28 eV along a, 2.51 eV along b and 2.41 eV along c.", "Up to 9 eV, the mean ε₂, smoothed by 0.1 eV, has peaks of 13 at 2.7 eV, 7.1 at 4.2 eV and 7.3 at 5.6 eV.", "The mean index rises by 1.1050 from 656 to 486 nm, for an Abbe number of 2.0, which doesn't count, since the crystal absorbs at or near those wavelengths.", "Sunlight (AM1.5G) offers 11.3 mA/cm² above the band gap of 2.16 eV, of which a film 500 nm thick on a mirror, with no reflection at its front, absorbs 9.3 by direct transitions. With only the radiative loss of a perfect absorber with that gap, a film's efficiency would be 15.8%.", "Without the coupling, by the same functional and shift, absorption would reach 1 per μm at 2.90 eV, which is 0.15 eV above its band gap of 2.75 eV; the spread between polarisations would be 0.09 eV; the index at 589 nm would be 2.81; the Abbe number would be 3.8; a film's efficiency would be 5.4%."]}, "run_times": {"this_property": ["r²SCAN single point, 2 runs (12 atoms): 8 s (48 k-points) and 12 s (192 k-points) on 4 vCPUs (Intel Xeon).", "r²SCAN single point with band energies, 6 runs (12 atoms, 48 k-points): from 8 s (bands at 7 k-points) to 21 s (bands at 79 k-points) on 4 vCPUs (Intel Xeon), summing to 89 s.", "HSE06 single point with band energies (12 atoms, 48 k-points, bands at 8 k-points): 15 s on 16 vCPUs (Intel Xeon).", "r²SCAN+SOC single point with band energies (12 atoms, 48 k-points, with a search for the band edges over many further k-points): 11 s on 16 vCPUs (Intel Xeon).", "r²SCAN+SOC single point with independent-particle optics (12 atoms, 105 k-points, 6,720-point k-mesh for the optics, 152 bands): 13 min on 16 vCPUs (Intel Xeon).", "r²SCAN single point with independent-particle optics (12 atoms, 105 k-points, 6,720-point k-mesh for the optics, 76 bands): 54 s on 16 vCPUs (Intel Xeon).", "r²SCAN single point with independent-particle optics (12 atoms, 105 k-points, 76 bands, k·p interpolation between the k-points): 51 s on 4 vCPUs (Intel Xeon).", "Together these used 4.1 vCPU-hours."]}}